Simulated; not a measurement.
{"formula": "Ca5AuGa4", "space_group": "P4/mmm", "property": "orbital make-up of the electronic states", "method": {"name": "r²SCAN, with Löwdin's projections of the states", "program": "our DFT code", "known_error": "In our tests on 61 crystals, our DFT code and VASP agreed within 0.05 eV on a centre and 1 point on a share nine times in ten, but another choice of orbitals often changes a share by 10 to 60% of itself, and typically moves a centre by 0.1 eV, or by 0.3 for an early metal's d and 0.7 for a metal's p."}, "notes": ["Our DFT code projects the states on free atoms' orbitals, made orthogonal by Löwdin's method, and our own script averages over energy, so counts and shares are approximate.", "A shell's centre is the mean energy of the middle 80% of its filled states, over all its element's atoms, and its marks are the means around their 10% and 90% points. Its count includes its share of the bonds, so a formally empty shell has one too.", "Energies are from the Fermi level, and states are counted down to −12 eV, or −17 for Ga 4s and Ga 4p. A shell may have gaps between its marks, so its centre is a mean and needn't be a level. Weight in a distant band can pull a mark far out, and the centre too.", "Densities of states are of both spins, and are converged to about 5%, except beside narrow peaks and in dips. Those at the Fermi level are averaged over about 0.1 eV, so beside a steep edge they take in its tail.", "The rest of the states lies in shells that aren't named, such as most elements' outer s, or in no orbital, as between the atoms. Most metals' empty p shells aren't projected on, so their neighbours' counts and shares take in part of that weight.", "The empty d shell of Ca is projected on for the shares, and not for the counts.", "The d shell of Ca is wide enough to take in part of the neighbours' states, so its weight at the Fermi level can be too high.", "These states are calculated without spin–orbit coupling, which would split Au 5d."], "structure": {"cell": {"a": 3.643, "c": 18.163}, "sites": [["Ca", "1a", 0, 0, 0], ["Ca", "2g", 0, 0, 0.2003], ["Ca", "2g", 0, 0, 0.4018], ["Au", "1d", 0.5, 0.5, 0.5], ["Ga", "2h", 0.5, 0.5, 0.1024], ["Ga", "2h", 0.5, 0.5, 0.2987]], "relaxed_in": "r²SCAN", "starting_structure": "a calculated one from the Alexandria database"}, "values": {"filled_shells": {"Au 5d": {"electrons_per_atom": 9.8, "centre_eV": -4.51, "lower_mark_eV": -5.0, "upper_mark_eV": -4.0}, "Ga 4s": {"electrons_per_atom": 1.6, "centre_eV": -5.87, "lower_mark_eV": -7.2, "upper_mark_eV": -3.0}, "Ga 4p": {"electrons_per_atom": 2.7, "centre_eV": -1.49, "lower_mark_eV": -4.2, "upper_mark_eV": -0.4}}, "states_at_the_fermi_level_per_eV_per_atom": 0.47, "mean_states_per_eV_per_atom_in_ranges_from_the_fermi_level": {"−1.5 to 0 eV": 0.54, "−0.3 to 0 eV": 0.44, "0 to 0.3 eV": 0.47, "0 to 1.5 eV": 0.45}, "shares_at_the_fermi_level_percent": {"Ga 4p": 43, "Ca 3d": 38, "Ga 4s": 4, "Au 5d": 1, "the rest": 14}, "states_at_the_fermi_level_per_eV_per_atom_of_its_element": {"Ca 3d": 0.36, "Au 5d": 0.047, "Ga 4s": 0.042, "Ga 4p": 0.5}}, "ground_state": {"method": "r²SCAN", "program": "our DFT code", "energy_above_hull_meV_per_atom": 54, "magnetic_order": "none"}, "notes_on_the_results": {"notes": ["Within 1.5 eV of the Fermi level the density of states, per eV and atom and averaged over about 0.1 eV, is highest (0.77) at −1.25 eV. Within 1.5 eV of the Fermi level it is lowest (0.42) at +0.65 eV."]}, "run_times": {"this_property": ["Our DFT code, r²SCAN single point with density of states, 2 runs (10 atoms, 300 k-points, 1,296-point k-mesh for the density of states): 19 to 30 s each on 16 vCPUs (AMD EPYC).", "Of these, the runs added for the analysis of the shells (methods run: r²SCAN) used 5.1 vCPU-minutes.", "Of these, the runs added for the analysis of the Fermi level (methods run: r²SCAN) used 8.0 vCPU-minutes.", "A calculation may also rest on runs that weren't added for it."]}}